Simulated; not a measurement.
{"formula": "YGaIrO6", "space_group": "P-31c", "property": "altermagnetism and spin splitting", "method": {"name": "r²SCAN", "program": "dft", "known_error": "Its classing of a given order agreed with a second analysis for all 137 antiferromagnets in our tests, so it is as sure as the calculated order and structure."}, "notes": ["These values belong to the calculated collinear order, which may well not be the real one, and another order would have others.", "The values leave out spin–orbit coupling.", "The remaining notes are on the crystal's structure and ground state.", "The magnetic orders were compared without spin–orbit coupling, which is strong on Ir, and can change which is lowest.", "r²SCAN can choose the wrong magnetic order, or give one to a crystal that really has none."], "caution": "The crystal's structure or ground state is in some doubt; see the notes after the results.", "structure": {"cell": {"a": 5.103, "c": 9.691}, "sites": [["Y", "2b", 0, 0, 0], ["Ga", "2c", "1/3", "2/3", 0.25], ["Ir", "2d", "2/3", "1/3", 0.25], ["O", "12i", 0.0074, 0.364, 0.6407]], "relaxed_in": "r²SCAN", "starting_structure": "a calculated one from the Alexandria database"}, "values": {"is_altermagnet": false, "largest_spin_moment_within_a_sphere_μB": 1.1}, "ground_state": {"method": "r²SCAN", "program": "dft", "energy_above_hull_meV_per_atom": 34, "magnetic_order": "antiferromagnetic", "kind_of_order_is_decided_in_this_method": false}, "notes_on_the_results": {"notes": ["In the calculated order, spins are opposed in 2/3 of the Ir–Ir pairs at 5.10 Å and in 1/3 at 5.67 Å. The real crystal's pattern can be another.", "It isn't an altermagnet, since a translation takes one spin's atoms to the other's, which makes the two spins' bands the same at every k-point. None of the orders that were searched is one.", "The remaining notes are on the crystal's structure and ground state.", "The magnetic order is undecided, since the states that were compared may fill their orbitals differently.", "Without a U, the gap in r²SCAN of a compound with moments on an open d shell can be several times too narrow."]}}